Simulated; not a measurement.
{"material": "amorphous Si₆₈Mg₃₂ oxynitride with 48% N", "family": "silicate glasses and oxynitrides", "design": {"base": "Si", "second": "Mg", "second_percent": 32, "third": null, "third_percent": 0, "fourth": null, "fourth_percent": 0, "nitrogen": 48}, "nominal_atomic_percent": {"Mg": 13.59, "N": 27.62, "O": 29.92, "Si": 28.88}, "method": "One cell of this glass, which learned potentials quenched from the melt and DFT then relaxed. One cell's values scatter about the glass's. Springs kept the hot anions from pairing. So fast a quench leaves more disorder than a real glass has, and the composition may really crystallise or unmix. VASP then calculated the cells in r²SCAN+rVV10 at one k-point, without spin. A cell counts as relaxed if no force is over 0.15 eV/Å. A learned potential proposes how the ions follow a strain or a field, and directions in which it slides are pinned. That can leave one cell's modulus a fifth too high. The moduli are Voigt's averages, an upper bound. Neighbours are counted within 1.32 times the cation's usual distance to its three nearest anions, and their means are over the cations. The mean bond length averages each kind of bond's median. The formation energy is from the elements' crystals and molecules, whose runs had their own cutoff and k-meshes, with no correction. The electrons' responses are plain r²SCAN's. The spectrum is of independent electrons on a finer mesh, with the empty bands raised by HSE06's shift. Tauc's line is fitted where α is 30,000 to 200,000 per cm, and no gap is given where it ends well below the cells' lowest transitions. The index is at 633 nm, from ε∞ in a finite field, with that spectrum's dispersion.", "check_against_measurements": {"summary": "Against measurements on dense films and bulk glasses of oxides and oxynitrides, this method's mean error, and its root-mean-square error in a change, were: density 1% low and 5% (45 cases); Young's modulus 18% low and 21% (29 cases); index 1% high and 3% (34 cases); dielectric constant κ 3% low and 37% (76 cases); Tauc gap 13% low and 23% (31 cases, and 1 with no value). Over amorphous materials of all sorts, they were 1% high and 2% for 50 bond lengths, and 1% high and 13% for 53 coordination numbers. No formation energy or thermal conductivity was compared.", "properties": {"density": {"bar": "met", "least_change_taken_as_resolved": "12%"}, "Young's modulus": {"bar": "missed, with an error in a change of 21% (23% among films), against a bar of 11% and 64% for predicting no change", "least_change_taken_as_resolved": "26%"}, "refractive index": {"bar": "missed, with an error in a change of 4.1% among films, against a bar of 3.5% and 19% for predicting no change", "least_change_taken_as_resolved": "7%"}, "dielectric constant κ": {"bar": "missed, with an error in a change of 37% (45% among films), against a bar of 15% and 90% for predicting no change", "least_change_taken_as_resolved": "45%"}, "Tauc gap": {"bar": "missed, with an error in a change of 23%, against a bar of 9% and 39% for predicting no change", "least_change_taken_as_resolved": "26%"}, "mean bond length": {"bar": "missed, with an error in a change of 2.7% among films, against a bar of 2% and 22% for predicting no change", "least_change_taken_as_resolved": "4%"}, "mean coordination number": {"bar": "missed, with an error in a change of 13% (15% among films), against a bar of 10% and 69% for predicting no change", "least_change_taken_as_resolved": "17%"}}}, "atoms_in_the_cell": {"Mg": 13, "N": 28, "O": 31, "Si": 30}, "density_g_per_cm3": 3.03, "youngs_modulus_gpa": 189.563, "mean_coordination": 4.256, "mean_bond_length_angstrom": 1.83, "formation_energy_ev_per_atom": -2.071, "static_dielectric_constant": 8.526, "refractive_index": 1.827, "tauc_gap_ev": 5.629, "bulk_modulus_gpa": 138.894, "shear_modulus_gpa": 74.483, "electronic_dielectric_constant": 3.267, "hse06_gap_between_levels_at_gamma_ev": 4.842, "failures": [], "structure_from_the_learned_potential": {"cubic_cell_side_angstrom": 10.415, "positions_angstrom": {"Mg": [[8.106, 7.087, 0.783], [3.511, 7.253, 1.607], [9.777, 5.058, 2.966], [7.956, 2.522, 2.439], [0.586, 10.309, 3.847], [7.201, 9.874, 2.094], [2.163, 9.747, 0.944], [5.644, 4.968, 1.858], [4.485, 6.878, 4.668], [3.168, 6.861, 9.28], [1.542, 4.688, 5.569], [9.385, 2.602, 5.019], [6.596, 0.26, 7.974]], "N": [[6.417, 5.012, 5.71], [8.4, 6.834, 7.151], [9.734, 4.371, 6.138], [7.526, 8.185, 9.518], [3.535, 0.394, 3.752], [0.068, 8.312, 3.696], [2.768, 7.837, 3.919], [5.299, 1.683, 9.187], [2.166, 2.114, 5.657], [6.422, 3.156, 1.062], [2.483, 3.017, 3.192], [8.661, 6.379, 4.456], [4.911, 2.596, 4.873], [8.628, 10.11, 7.691], [3.562, 5.196, 1.879], [4.437, 8.931, 5.67], [4.501, 3.846, 7.375], [10.032, 6.253, 0.762], [0.933, 0.864, 1.931], [2.615, 8.042, 7.685], [1.244, 5.536, 3.626], [3.588, 5.009, 4.884], [8.045, 9.156, 4.899], [0.76, 6.654, 6.015], [3.056, 4.879, 9.56], [1.173, 3.736, 0.931], [10.402, 7.829, 8.775], [5.596, 0.674, 1.566]], "O": [[10.332, 8.854, 6.458], [6.285, 7.533, 5.62], [8.04, 8.133, 2.391], [10.174, 4.679, 8.974], [10.079, 2.988, 3.119], [7.574, 2.015, 4.418], [3.162, 0.003, 9.954], [6.231, 0.217, 5.906], [1.913, 9.894, 5.517], [3.759, 9.106, 1.826], [1.602, 4.113, 7.41], [8.902, 3.792, 0.545], [8.642, 0.658, 1.788], [2.674, 2.318, 8.691], [3.77, 2.702, 0.72], [5.916, 6.198, 3.358], [4.809, 7.406, 10.272], [3.497, 0.305, 7.408], [7.78, 4.397, 3.15], [6.944, 5.627, 0.485], [5.816, 6.551, 8.021], [0.961, 0.443, 7.757], [9.878, 0.715, 5.288], [5.801, 9.375, 3.501], [6.979, 3.88, 8.904], [9.731, 2.344, 7.776], [2.008, 7.659, 0.302], [6.671, 2.269, 6.967], [5.278, 9.056, 8.238], [10.39, 9.104, 0.761], [9.871, 0.873, 9.909]], "Si": [[6.234, 9.146, 5.107], [8.833, 8.025, 3.814], [8.743, 8.151, 8.318], [5.282, 2.019, 0.627], [5.822, 3.035, 8.147], [9.897, 0.811, 8.315], [5.921, 7.744, 9.179], [3.647, 1.077, 8.97], [4.821, 4.158, 5.676], [3.171, 9.325, 4.618], [10.285, 4.65, 0.181], [6.339, 1.794, 5.39], [2.761, 4.751, 3.34], [10.004, 0.3, 1.016], [1.049, 2.576, 2.279], [2.003, 0.769, 6.564], [4.622, 10.211, 2.561], [1.219, 7.168, 4.218], [0.399, 7.621, 0.066], [9.506, 6.072, 5.982], [7.341, 4.129, 0.068], [6.771, 6.41, 6.718], [3.28, 2.016, 4.379], [3.902, 9.019, 7.271], [0.968, 7.884, 7.27], [2.903, 4.136, 0.651], [10.362, 3.845, 7.618], [9.154, 9.861, 5.993], [2.993, 3.854, 8.261], [7.156, 5.491, 4.147]]}}, "structure_relaxed_by_dft": {"cubic_cell_side_angstrom": 10.39, "positions_angstrom": {"Mg": [[8.093, 7.075, 0.774], [3.509, 7.238, 1.633], [9.74, 5.053, 2.941], [7.944, 2.52, 2.425], [0.589, 10.293, 3.831], [7.178, 9.844, 2.098], [2.151, 9.703, 0.932], [5.638, 4.972, 1.852], [4.47, 6.868, 4.683], [3.168, 6.858, 9.284], [1.53, 4.653, 5.54], [9.353, 2.589, 4.991], [6.583, 0.258, 7.96]], "N": [[6.4, 5.002, 5.699], [8.387, 6.805, 7.143], [9.706, 4.355, 6.111], [7.517, 8.179, 9.495], [3.518, 0.399, 3.74], [0.072, 8.302, 3.683], [2.764, 7.81, 3.903], [5.294, 1.676, 9.156], [2.157, 2.121, 5.651], [6.404, 3.151, 1.052], [2.468, 3.009, 3.185], [8.648, 6.365, 4.436], [4.897, 2.592, 4.853], [8.606, 10.087, 7.675], [3.561, 5.181, 1.875], [4.425, 8.909, 5.652], [4.492, 3.835, 7.361], [10.008, 6.228, 0.77], [0.931, 0.862, 1.92], [2.616, 8.021, 7.68], [1.233, 5.518, 3.613], [3.571, 5.0, 4.877], [8.018, 9.14, 4.878], [0.766, 6.637, 5.994], [3.048, 4.875, 9.537], [1.175, 3.72, 0.919], [0.0, 7.808, 8.763], [5.595, 0.668, 1.552]], "O": [[10.293, 8.826, 6.457], [6.274, 7.524, 5.639], [8.011, 8.106, 2.379], [10.141, 4.676, 8.945], [10.04, 2.984, 3.102], [7.551, 1.997, 4.382], [3.157, 10.386, 9.927], [6.215, 0.217, 5.899], [1.904, 9.866, 5.505], [3.741, 9.091, 1.822], [1.594, 4.106, 7.385], [8.887, 3.771, 0.547], [8.613, 0.654, 1.794], [2.658, 2.311, 8.668], [3.761, 2.688, 0.713], [5.89, 6.201, 3.361], [4.804, 7.399, 10.272], [3.489, 0.305, 7.387], [7.746, 4.395, 3.129], [6.937, 5.619, 0.474], [5.801, 6.524, 8.024], [0.959, 0.428, 7.752], [9.865, 0.715, 5.278], [5.78, 9.357, 3.49], [6.992, 3.86, 8.873], [9.708, 2.334, 7.751], [2.004, 7.635, 0.324], [6.668, 2.277, 6.933], [5.279, 9.032, 8.211], [10.352, 9.075, 0.765], [9.832, 0.875, 9.892]], "Si": [[6.214, 9.124, 5.094], [8.813, 8.011, 3.798], [8.733, 8.128, 8.296], [5.271, 2.012, 0.618], [5.817, 3.03, 8.122], [9.865, 0.804, 8.297], [5.913, 7.727, 9.172], [3.64, 1.076, 8.947], [4.806, 4.15, 5.662], [3.161, 9.303, 4.596], [10.266, 4.633, 0.176], [6.32, 1.787, 5.367], [2.753, 4.742, 3.328], [9.975, 0.297, 1.019], [1.044, 2.572, 2.268], [1.988, 0.769, 6.55], [4.606, 10.199, 2.545], [1.216, 7.147, 4.206], [0.398, 7.592, 0.076], [9.487, 6.055, 5.965], [7.332, 4.118, 0.066], [6.757, 6.384, 6.72], [3.265, 2.016, 4.37], [3.898, 8.994, 7.253], [0.971, 7.858, 7.258], [2.9, 4.128, 0.647], [10.329, 3.834, 7.593], [9.128, 9.836, 5.973], [2.983, 3.851, 8.238], [7.134, 5.487, 4.141]]}}, "run_times": ["melt and quench on the learned potential PET-MAD-S 1.6 (with VASP's single points, to correct its pressure), 6 runs (101 to 102 atoms): 9,285 to 9,705 s each on 4 vCPUs (AMD EPYC).", "r²SCAN+rVV10 relaxation in VASP, 6 runs (101 to 102 atoms): 231 to 382 s each on 16 vCPUs (AMD EPYC).", "r²SCAN response to a field in VASP, 4 runs (101 to 102 atoms): 354 to 808 s each on 16 vCPUs (AMD EPYC, Intel Xeon).", "r²SCAN+rVV10 force constants in VASP, 4 runs (101 to 102 atoms): 341 to 593 s each on 16 vCPUs (AMD EPYC, Intel Xeon).", "r²SCAN+rVV10 elastic constants in VASP, 6 runs (101 to 102 atoms): 621 to 1,168 s each on 16 vCPUs (AMD EPYC, Intel Xeon).", "HSE06 levels in VASP, 4 runs (101 to 102 atoms): 128 to 556 s each on 16 vCPUs (AMD EPYC).", "r²SCAN optical spectrum in VASP, 4 runs (101 to 102 atoms): 387 to 975 s each on 16 vCPUs (AMD EPYC)."]}